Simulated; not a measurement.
{"series": "Interstitial He at the prismatic ⟨a⟩ edge dislocation in hcp elements", "what_changes": "the host", "about": "These values are gathered from the members' own records, and the series may have further members that aren't given here. A pair of members is compared in the methods that have both. The methods disagree on it if two put it in opposite orders, each by more than any stated margin, and it's otherwise too close to tell if one is within that margin. Signs are counted likewise. A percentage is null where the mean size is within the margin. Agreement between methods doesn't show that they're right.", "quantities": [{"quantity": "the binding energy at the best place found, in eV (positive for attraction)", "methods_and_checks": ["Plane-wave PAW DFT, on periodic arrays of dislocations 1 to 4 nm apart. PBEsol relaxed the structures, or RPBE those of Fe, Co and Ni, and the other methods are single points. This kind of calculation narrowly missed its check against measurements. r²SCAN gave 9 of 13 bindings within a factor of 1.5 (median error 18%), while H in Al, N in Fe, O in Ta and Ag in Al were 36 to 70% too weak. Differences between like cases had 13 of 16 signs right, but a median error of 53%, where 50% was allowed. That covers only the hosts Al, Fe, Ni, Cu, Ag, Ta and W."], "members": [{"member": "Ti"}, {"member": "Co", "note": "Its record lists doubts."}, {"member": "Zr", "PBEsol": 0.3}]}]}